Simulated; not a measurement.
{"material": "amorphous SiO₂/largely crystalline HfO₂ with an oxide layer of Lu, at 3.6×10¹⁴ cations/cm²", "family": "thinner and thicker dipole layers between amorphous silica and largely crystalline hafnia", "design": {"dopant": "Lu", "codopant": null, "share": 50, "cations": 4}, "added_cations_1e14_per_cm2": {"Lu": 3.63}, "method": "Learned potentials made this structure. NEP89 quenched the two films, and PET-MAD relaxed them, and then, with every mass set to 25 u, melted the middle of the stack at 5000 K, held it at 3200 K for 4.5 ps, cooled it to 1400 K in 9 ps and then to 100 K, and relaxed it. r²SCAN at 500 eV (PAW, Γ point, dipole correction) then relaxed it for up to 12 steps, towards 0.12 eV/Å. Atoms tagged 0 stayed where the potentials put them, and those tagged 2 moved as one body. The undoped stacks' and crystalline oxides' values were calculated beforehand in the DFT code, with the same PAW files. A threshold shift is the vacuum step of a blank, which is the same stack with a layer of HfO₂, less this stack's. The blank's layer has as many cations as this one. What HSE06 adds to the blank is taken from a blank with eight. No cell was tested for whether bonds still join the silica to the hafnia.", "check_against_measurements": "At this dose the method failed its check. With La, Al and Y, mean shifts from the blank were 0.165 V off, where predicting no shift gives 0.166, though the three came out in the measured order. From the stack with no layer, which wasn't the check's zero, they were 0.05 V off. The measured values were interpolated or scaled from other doses, and the other elements and quantities are unchecked at this one. No measured shift was compared for Lu.", "limits": "There is no silicon channel, gate metal or fixed charge, and the layer was put at the interface by hand. The potentials have no explicit long-range electrostatics. PET-MAD's energies favour large dipoles more than r²SCAN's do, so it probably exaggerates differences between layers. The slab's free faces can set its gap. The melt's height is fixed by an assumed volume for each oxide, which the added thickness mostly repeats.", "note": "This is one small glass. Its step scatters from glass to glass by 0.6 to 1.2 V, depending on the layer, so only the mean of many is a prediction. A state's shares are as the DFT code divides it among the atoms, and another division would give other shares.", "zero_of_the_shifts": "The blank only adds HfO₂ to HfO₂, which should shift nothing, yet its vacuum step lies 0.21 ± 0.05 V from that of the stack with no layer, for an unknown cause. So the zero of these shifts is unsure by about that much, and those from the blank were mostly more negative than the measured ones. This layer's mean shift is negative from the blank and positive from the stack with no layer, so the calculation doesn't show which way it moves a threshold.", "threshold_shift_of_all_cells_V": {"mean": -0.047, "standard_error": 0.087, "cells": 128, "mean_from_the_stack_with_no_layer": 0.166}, "r2SCAN": {"vacuum_step_hafnia_less_silica_eV": -0.478, "slab_gap_eV": 4.319, "highest_filled_state_shares": {"O": 0.95, "Si": 0.0, "Hf": 0.05, "Lu": 0.0}, "lowest_empty_state_shares": {"O": 0.52, "Si": 0.06, "Hf": 0.35, "Lu": 0.07}, "threshold_shift_V": -1.513, "largest_force_left_eV_per_angstrom": 0.436, "dopants": {"Lu": {"effective_coordination_number": 4.67, "oxygen_bond_angstrom": 2.179, "share_of_its_oxygens_on_Si": 0.59, "share_of_its_oxygens_on_Hf": 0.53}}, "Si_O_Si_bridges": 42, "oxygens_on_one_Si": 12, "O_O_bonds": 0}, "structure_from_the_learned_potentials": {"cell_angstrom": [10.5, 10.5, 28.0], "elements": "O O O Si O Si O Si O O O Si Si O Si O Si O O Si O O O Si Si O O O Si Si O Si O Si O Si O Si O Si O O Si O Si O O O O Si O O O O O O O O O O Si O Si O Si O O O O O Si O Hf Hf O Hf O O O O O O Hf O Hf Hf O Hf O Hf O O O O O Hf Hf Hf O O Hf O Hf O O O O Hf Hf O O O Hf O O O Hf O O Hf O O O Hf O O O O O O Hf O Hf O O O Hf O O Hf O O Hf O Lu O Lu O O Lu O O Lu O", "tags": "1110100110100011111010010000001110010101011001001011010100111100100011102221121221221211112211121112121211212121221211222122212121112122121212211111111111", "positions_angstrom": [[2.467, 5.92, 10.036], [1.874, 0.163, 13.475], [4.754, 0.343, 9.966], [3.048, 6.274, 8.584], [5.548, 5.724, 9.945], [3.704, 4.766, 6.118], [3.866, 1.414, 7.629], [3.698, 10.359, 11.059], [6.423, 9.775, 16.935], [5.513, 8.206, 5.504], [6.4, 4.384, 12.039], [8.765, 9.824, 6.436], [5.03, 0.634, 8.446], [2.208, 0.648, 5.68], [2.832, 6.766, 15.092], [4.167, 8.949, 11.671], [5.618, 7.136, 9.117], [2.386, 2.63, 13.665], [8.362, 1.373, 9.99], [8.962, 6.721, 6.628], [3.888, 4.799, 11.857], [8.94, 5.704, 7.907], [10.147, 10.12, 5.592], [2.364, 4.926, 11.298], [7.987, 1.631, 8.423], [7.657, 6.452, 5.657], [0.04, 3.918, 9.064], [5.44, 9.821, 7.554], [5.764, 9.775, 5.947], [8.961, 4.293, 8.704], [1.553, 9.883, 16.86], [5.688, 8.364, 11.657], [1.18, 1.6, 8.9], [3.611, 1.467, 6.028], [2.461, 5.691, 5.515], [5.306, 5.482, 11.539], [8.666, 0.412, 7.626], [9.468, 0.71, 10.953], [1.766, 6.825, 7.762], [1.12, 10.493, 9.177], [6.324, 6.992, 7.701], [8.055, 4.198, 10.036], [10.345, 5.197, 13.215], [6.371, 1.542, 8.496], [6.106, 6.777, 6.096], [6.696, 9.344, 12.382], [8.414, 3.063, 7.774], [5.112, 5.533, 5.692], [2.312, 10.178, 10.252], [1.471, 6.856, 6.153], [6.243, 8.224, 10.119], [10.286, 10.134, 10.04], [4.819, 0.511, 5.352], [1.206, 5.406, 12.297], [8.879, 8.308, 7.032], [8.049, 2.686, 12.499], [3.632, 4.993, 7.739], [3.628, 3.132, 5.706], [1.611, 7.884, 19.013], [9.165, 0.22, 12.46], [3.095, 1.182, 13.627], [7.874, 5.59, 16.495], [1.202, 9.896, 6.098], [1.726, 8.403, 5.619], [8.002, 4.063, 11.662], [1.096, 9.805, 7.703], [4.09, 7.516, 8.782], [7.354, 10.024, 5.62], [0.015, 2.024, 11.172], [2.064, 3.44, 10.691], [0.823, 2.793, 9.924], [10.402, 6.494, 5.886], [4.16, 9.514, 22.214], [9.417, 9.509, 22.226], [5.307, 0.761, 22.648], [5.531, 1.061, 16.528], [2.012, 2.526, 16.77], [0.38, 2.509, 20.83], [10.378, 0.966, 15.291], [5.632, 6.013, 20.829], [5.303, 4.264, 22.643], [10.153, 5.785, 18.204], [4.156, 6.01, 22.214], [8.163, 2.509, 20.643], [7.809, 9.804, 13.916], [1.498, 0.761, 21.112], [1.988, 4.175, 19.008], [0.411, 1.258, 17.159], [4.18, 1.252, 14.863], [8.28, 6.133, 18.472], [0.383, 9.511, 20.831], [8.158, 6.012, 20.643], [4.246, 8.408, 18.052], [8.836, 7.976, 17.379], [4.571, 3.139, 17.254], [1.493, 7.76, 21.108], [8.71, 7.221, 15.5], [6.261, 4.294, 16.693], [5.275, 5.932, 17.027], [2.867, 0.766, 22.587], [2.752, 9.552, 18.44], [0.06, 7.755, 22.642], [1.56, 6.006, 18.333], [5.302, 7.761, 22.645], [1.684, 0.912, 18.975], [6.888, 0.765, 19.064], [8.121, 0.761, 22.605], [5.424, 7.844, 16.623], [4.157, 2.51, 22.216], [4.014, 7.891, 15.332], [2.906, 6.007, 20.625], [4.086, 0.674, 17.912], [1.494, 4.259, 21.109], [2.912, 9.522, 20.626], [10.469, 3.861, 14.061], [5.638, 9.514, 20.835], [8.231, 2.314, 18.533], [7.244, 4.272, 18.772], [2.863, 4.262, 22.582], [9.415, 2.506, 22.226], [0.378, 6.008, 20.826], [7.01, 8.073, 14.936], [8.117, 7.762, 22.6], [6.748, 4.262, 21.125], [0.06, 4.258, 22.644], [7.065, 2.324, 16.881], [2.91, 2.509, 20.625], [9.904, 2.863, 17.788], [2.864, 7.763, 22.577], [9.422, 8.989, 14.746], [7.835, 9.529, 18.44], [3.987, 1.012, 12.238], [9.412, 6.007, 22.225], [5.611, 3.645, 14.88], [8.117, 4.26, 22.599], [8.167, 9.519, 20.644], [3.053, 2.466, 18.466], [0.064, 0.758, 22.646], [9.266, 0.395, 18.112], [6.752, 0.762, 21.129], [2.27, 6.132, 16.548], [5.637, 2.511, 20.836], [6.747, 7.762, 21.126], [6.784, 0.826, 14.609], [3.304, 3.658, 15.334], [1.674, 7.582, 14.389], [0.974, 9.404, 14.907], [9.119, 5.108, 12.115], [5.578, 6.879, 12.298], [0.195, 1.945, 13.497], [3.378, 5.453, 14.389], [9.84, 6.362, 14.178], [6.095, 2.37, 13.329], [6.986, 7.701, 19.009]]}, "structure_after_r2SCAN": {"cell_angstrom": [10.5, 10.5, 28.0], "elements": "O O O Si O Si O Si O O O Si Si O Si O Si O O Si O O O Si Si O O O Si Si O Si O Si O Si O Si O Si O O Si O Si O O O O Si O O O O O O O O O O Si O Si O Si O O O O O Si O Hf Hf O Hf O O O O O O Hf O Hf Hf O Hf O Hf O O O O O Hf Hf Hf O O Hf O Hf O O O O Hf Hf O O O Hf O O O Hf O O Hf O O O Hf O O O O O O Hf O Hf O O O Hf O O Hf O O Hf O Lu O Lu O O Lu O O Lu O", "tags": "1110100110100011111010010000001110010101011001001011010100111100100011102221121221221211112211121112121211212121221211222122212121112122121212211111111111", "positions_angstrom": [[2.519, 5.927, 10.044], [2.175, 0.118, 13.564], [4.754, 0.374, 9.966], [3.048, 6.274, 8.584], [5.562, 5.768, 9.962], [3.704, 4.766, 6.118], [3.866, 1.414, 7.629], [3.713, 10.472, 11.108], [6.666, 9.965, 16.842], [5.513, 8.206, 5.504], [6.461, 4.494, 12.06], [8.765, 9.824, 6.436], [5.03, 0.634, 8.446], [2.208, 0.648, 5.68], [2.674, 6.782, 15.376], [4.195, 9.065, 11.715], [5.623, 7.169, 9.122], [2.443, 2.695, 13.753], [8.405, 1.407, 9.98], [8.962, 6.721, 6.628], [3.94, 4.803, 11.884], [8.94, 5.704, 7.907], [10.147, 10.12, 5.592], [2.428, 4.907, 11.281], [7.987, 1.631, 8.423], [7.657, 6.452, 5.657], [0.04, 3.918, 9.064], [5.44, 9.821, 7.554], [5.764, 9.775, 5.947], [8.961, 4.293, 8.704], [1.862, 10.147, 16.947], [5.706, 8.449, 11.67], [1.187, 1.618, 8.858], [3.611, 1.467, 6.028], [2.461, 5.691, 5.515], [5.333, 5.549, 11.555], [8.666, 0.412, 7.626], [9.52, 0.767, 10.95], [1.766, 6.825, 7.762], [1.142, 10.517, 9.176], [6.324, 6.992, 7.701], [7.965, 4.199, 9.962], [10.328, 5.269, 13.056], [6.371, 1.542, 8.496], [6.106, 6.777, 6.096], [6.73, 9.406, 12.412], [8.414, 3.063, 7.774], [5.112, 5.533, 5.692], [2.323, 10.275, 10.294], [1.471, 6.856, 6.153], [6.229, 8.28, 10.119], [10.308, 10.167, 10.037], [4.819, 0.511, 5.352], [1.225, 5.392, 12.206], [8.879, 8.308, 7.032], [8.033, 2.691, 12.392], [3.632, 4.993, 7.739], [3.628, 3.132, 5.706], [1.986, 8.103, 19.013], [9.245, 0.3, 12.462], [3.248, 1.293, 13.688], [8.253, 5.739, 16.427], [1.202, 9.896, 6.098], [1.726, 8.403, 5.619], [7.998, 4.073, 11.579], [1.096, 9.805, 7.703], [4.09, 7.516, 8.782], [7.354, 10.024, 5.62], [0.086, 2.061, 11.165], [2.153, 3.436, 10.621], [0.871, 2.811, 9.897], [10.402, 6.494, 5.886], [4.508, 9.746, 22.219], [9.765, 9.742, 22.231], [5.655, 0.994, 22.653], [5.833, 1.278, 16.552], [2.307, 2.737, 16.809], [0.728, 2.742, 20.834], [10.706, 1.129, 15.364], [5.98, 6.245, 20.834], [5.651, 4.496, 22.648], [10.43, 6.055, 18.214], [4.504, 6.243, 22.218], [8.511, 2.742, 20.648], [7.923, 9.897, 13.9], [1.846, 0.994, 21.116], [2.227, 4.365, 19.06], [0.706, 1.483, 17.258], [4.412, 1.444, 14.843], [8.542, 6.381, 18.425], [0.731, 9.743, 20.836], [8.506, 6.245, 20.647], [4.571, 8.672, 17.926], [9.061, 8.193, 17.322], [4.872, 3.443, 17.281], [1.84, 7.992, 21.112], [9.106, 7.372, 15.432], [6.571, 4.529, 16.619], [5.697, 6.263, 16.869], [3.214, 0.998, 22.592], [3.102, 9.782, 18.464], [0.408, 7.988, 22.646], [1.828, 6.196, 18.432], [5.65, 7.994, 22.649], [2.007, 1.158, 19.0], [7.15, 0.99, 19.021], [8.469, 0.994, 22.609], [5.515, 8.094, 16.329], [4.505, 2.743, 22.221], [3.816, 7.99, 15.293], [3.254, 6.24, 20.629], [4.398, 0.94, 17.932], [1.842, 4.492, 21.114], [3.259, 9.754, 20.631], [10.364, 3.989, 14.003], [5.986, 9.746, 20.839], [8.495, 2.547, 18.527], [7.519, 4.504, 18.73], [3.211, 4.495, 22.587], [9.762, 2.739, 22.231], [0.726, 6.24, 20.831], [7.277, 8.154, 14.937], [8.465, 7.994, 22.604], [7.096, 4.494, 21.13], [0.408, 4.49, 22.648], [7.364, 2.564, 16.824], [3.258, 2.741, 20.63], [10.177, 3.097, 17.813], [3.212, 7.996, 22.581], [9.608, 9.223, 14.708], [8.077, 9.729, 18.386], [4.072, 1.169, 12.234], [9.76, 6.24, 22.23], [5.746, 3.892, 14.849], [8.464, 4.493, 22.604], [8.514, 9.751, 20.648], [3.379, 2.723, 18.487], [0.412, 0.991, 22.651], [9.532, 0.609, 18.116], [7.1, 0.995, 21.133], [2.846, 5.893, 16.781], [5.985, 2.744, 20.84], [7.095, 7.995, 21.131], [6.981, 0.986, 14.581], [3.463, 3.915, 15.386], [1.197, 7.469, 15.503], [1.162, 9.585, 15.093], [9.192, 5.06, 11.901], [5.554, 6.959, 12.306], [0.291, 2.076, 13.534], [2.963, 5.644, 14.295], [9.818, 6.583, 13.778], [6.123, 2.487, 13.345], [7.318, 7.942, 19.055]]}, "run_times": ["melt and quench of 2 cells with the learned potential PET-MAD, 64 runs (154 atoms): 1,735 to 4,875 s each on 4 vCPUs (AMD EPYC, Intel Xeon).", "r²SCAN relaxation, 128 runs (154 atoms): 93 to 988 s each on 16 vCPUs (AMD EPYC, Intel Xeon).", "HSE06 single point, 4 runs (154 atoms): 385 to 633 s each on 16 vCPUs (AMD EPYC, Intel Xeon)."]}